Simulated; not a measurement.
{"formula": "NiCrSbO6", "space_group": "P4_2nm", "property": "Bader charges", "method": {"name": "r²SCAN+U (U = 2.4 eV on Ni and 1 eV on Cr), with Bader's analysis of the density", "program": "our DFT code", "known_error": "In our tests on over 100 crystals, our DFT code's and VASP's mean charges of an element differed by 0.01 e in the median, and by about 0.3 e at most, in perchlorates, where our DFT code's match a calculation with all the electrons."}, "notes": ["Sites are numbered by element in the order of the structure's list, and are given only where an element's atoms differ by 0.05 e or more.", "A Bader charge is not an oxidation state: in a salt it's usually smaller, and in an alloy it also counts how the atoms share the space.", "Our own script averages the atoms' charges, and gives any maximum of the density on a bond between two like atoms of a non-metal or metalloid to those atoms.", "The values leave out spin–orbit coupling.", "The remaining notes are on the crystal's structure and ground state.", "In our tests on oxides, the gap in r²SCAN with a U missed measured ones by 0.5 eV on average, and was about as often too wide as too narrow.", "r²SCAN+U can choose the wrong magnetic order, or give one to a crystal that really has none."], "caution": "The crystal's structure or ground state is in some doubt; see the notes after the results.", "values": {"mean_charges_e": {"Ni": 1.44, "Cr": 2.21, "Sb": 3.09, "O": -1.12}, "charges_of_unlike_sites_e": {"O1": -1.11, "O2": -1.16, "O3": -1.1}, "mean_basin_volumes_Å3": {"Ni": 8.2, "Cr": 6.5, "Sb": 8.9, "O": 11.5}}, "structure": {"cell": {"a": 4.518, "c": 9.051}, "sites": [["Ni", "2a", 0, 0, 0], ["Cr", "2a", 0, 0, 0.3359], ["Sb", "2a", 0, 0, 0.6671], ["O", "4c", 0.1902, 0.1902, 0.4921], ["O", "4c", 0.1942, 0.1942, 0.1741], ["O", "4c", 0.2109, 0.2109, 0.8299]], "relaxed_in": "r²SCAN+U (U = 2.4 eV on Ni and 1 eV on Cr)", "starting_structure": "a calculated one from the Alexandria database"}, "ground_state": {"method": "r²SCAN+U", "program": "our DFT code", "energy_above_hull_meV_per_atom": 122, "magnetic_order": "antiferromagnetic"}, "notes_on_the_results": {"notes": ["The remaining notes are on the crystal's structure and ground state.", "The ground state's band edges weren't searched for again with spin–orbit coupling, so its gap with that may be too wide."]}, "run_times": {"this_property": ["Our DFT code, r²SCAN+U single point with Bader charges (36 atoms, 100 k-points, spin-polarised): 70 s on 16 vCPUs (Intel Xeon)."]}}